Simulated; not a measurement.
{"formula": "CuInGa", "space_group": "Pmmm", "property": "plasma frequency and Fermi velocity", "method": {"name": "r²SCAN", "program": "The DFT code and BoltzTraP2 26.3.1", "known_error": "In our tests on 28 metals, its plasma frequencies missed the measured ones by 13% in the median and were mostly too high, most of all in the magnets Fe and FeSn, at 1.7 and 2.6 times the measured."}, "notes": ["BoltzTraP2 interpolated the bands from 792 irreducible k-points. The sums over the Fermi surface are at 300 K, without spin–orbit coupling. The plasma frequency is Drude's, unscreened. All electrons are taken to have one mean free path λ, which isn't calculated. Correlations that make electrons heavier are left out."], "values": {"plasma_frequency_eV": 6.61, "rms_fermi_velocity_1e5_m_per_s": 10.5, "resistivity_times_mean_free_path_1e-16_ohm_m2": 12.3, "lowest_plasma_frequency_eV": 6.32, "highest_plasma_frequency_eV": 7.1, "resistivity_times_mean_free_path_along_best_axis_1e-16_ohm_m2": 11.3, "resistivity_times_mean_free_path_along_worst_axis_1e-16_ohm_m2": 13.4}, "structure": {"cell": {"a": 2.949, "b": 5.957, "c": 6.114}, "sites": [["Cu", "2q", 0, 0, 0.2928], ["In", "2o", 0.5, 0.2619, 0], ["Ga", "2p", 0.5, 0.2868, 0.5]], "relaxed_in": "r²SCAN", "starting_structure": "a calculated one from the Alexandria database"}, "ground_state": {"method": "r²SCAN", "program": "dft", "energy_above_hull_meV_per_atom": 64, "magnetic_order": "none"}, "notes_on_the_results": {"notes": ["The plasma frequency is 7.10 eV along a, 6.37 along b and 6.32 along c, with a root mean square of 6.61. On their own k-mesh, these sums have 0.27 states per eV and atom at the Fermi level.", "The resistivity times λ is 11.3 × 10⁻¹⁶ Ω m² along a, 12.5 along b and 13.4 along c, with a harmonic mean of 12.3."]}, "run_times": {"this_property": ["r²SCAN single point with band energies (6 atoms, 400 k-points, bands at 135 k-points): 21 s on 4 vCPUs (Intel Xeon).", "r²SCAN single point with band energies, 4 runs (6 atoms, 400 k-points): from 7 s (bands at 324 k-points) to 16 s (bands at 320 k-points) on 16 vCPUs (Intel Xeon), summing to 48 s.", "BoltzTraP2, band interpolation and Boltzmann transport, 3 runs (6 atoms): from 9 s (6 bands, 135 irreducible k-points) to 10 s (5 bands, 792 irreducible k-points) on 4 vCPUs (AMD EPYC), summing to 28 s.", "Together these used 16 vCPU-minutes."]}}